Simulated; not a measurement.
{"material": "amorphous SiO₂/largely crystalline HfO₂ with an oxide layer of 75% Zr and 25% Ta", "family": "dipole layers between amorphous silica and largely crystalline hafnia", "design": {"dopant": "Zr", "codopant": "Ta", "share": 25}, "added_cations_1e14_per_cm2": {"Ta": 1.81, "Zr": 5.44}, "method": "Learned potentials made this structure. NEP89 quenched the two films, and PET-MAD relaxed them, and then, with every mass set to 25 u, melted the middle of the stack at 5000 K, held it at 3200 K for 4.5 ps, cooled it to 1400 K in 9 ps and then to 100 K, and relaxed it. r²SCAN at 500 eV (PAW, Γ point, dipole correction) then relaxed it for up to 12 steps, towards 0.12 eV/Å. Atoms tagged 0 stayed where the potentials put them, and those tagged 2 moved as one body. The undoped stacks' and crystalline oxides' values were calculated beforehand in the DFT code, with the same PAW files. A threshold shift is the vacuum step of a blank, which is the same stack with a layer of HfO₂, less this stack's.", "check_against_measurements": "This method missed its check: for six elements, differences between mean shifts were 0.32 V off, where 0.25 was allowed and predicting no change gives 0.44. That supports a large change's direction, and not its size. The other quantities are unchecked. No measured shift was compared for Zr.", "limits": "There is no silicon channel, gate metal or fixed charge, and the layer was put at the interface by hand. The potentials have no explicit long-range electrostatics. PET-MAD's energies favour large dipoles more than r²SCAN's do, so it probably exaggerates differences between layers. The slab's free faces can set its gap. The melt's height is fixed by an assumed volume for each oxide, which the added thickness mostly repeats.", "note": "This is one small glass. Its step scatters from glass to glass by 0.6 to 1.2 V, depending on the layer, so only the mean of many is a prediction. A state's shares are as the DFT code divides it among the atoms, and another division would give other shares.", "zero_of_the_shifts": "The blank only adds HfO₂ to HfO₂, which should shift nothing, yet its vacuum step lies 0.26 ± 0.05 V from that of the stack with no layer, for an unknown cause. So the zero of these shifts is unsure by about that much, and those from the blank were mostly more negative than the measured ones. This layer's mean shift is negative from the blank and positive from the stack with no layer, so the calculation doesn't show which way it moves a threshold.", "threshold_shift_of_all_cells_V": {"mean": -0.126, "standard_error": 0.059, "cells": 127, "mean_from_the_stack_with_no_layer": 0.139}, "r2SCAN": {"vacuum_step_hafnia_less_silica_eV": -1.098, "slab_gap_eV": 4.156, "highest_filled_state_shares": {"Si": 0.0, "O": 0.95, "Hf": 0.05, "Zr": 0.0, "Ta": 0.0}, "lowest_empty_state_shares": {"Si": 0.02, "O": 0.35, "Hf": 0.08, "Zr": 0.03, "Ta": 0.52}, "threshold_shift_V": -0.382, "largest_force_left_eV_per_angstrom": 0.098, "dopants": {"Ta": {"effective_coordination_number": 3.99, "oxygen_bond_angstrom": 1.844, "share_of_its_oxygens_on_Si": 0.5, "share_of_its_oxygens_on_Hf": 0.38}, "Zr": {"effective_coordination_number": 5.36, "oxygen_bond_angstrom": 2.078, "share_of_its_oxygens_on_Si": 0.19, "share_of_its_oxygens_on_Hf": 0.69}}, "Si_O_Si_bridges": 43, "oxygens_on_one_Si": 10, "O_O_bonds": 0}, "structure_from_the_learned_potentials": {"cell_angstrom": [10.5, 10.5, 29.0], "elements": "Si O Si O O O O O O Si O O Si O O O Si O O O Si O O O Si O O O O O Si O Si Si Si Si Si Si O O O O O Si Si O O O Si O O Si O Si Si O O Si O Si O O O O Si O O O O O Si O O Hf O O O O O O O O Hf Hf O Hf O O Hf O O O O O O O O O Hf Hf Hf Hf Hf Hf Hf O Hf O O O O O Hf Hf Hf Hf O O O Hf O O O Hf O O O Hf O O O O O Hf Hf O O O O Hf O Hf O O O O Zr Ta O O O O O O Zr O O Zr Ta O Zr Zr O O O O Zr O O", "tags": "0010100110000100011111110000010100001110001101101101011001100100011011102112212211121121212121122212121112211112112122112222112222121221121212211111111111111111111111111", "positions_angstrom": [[4.132, 8.754, 5.714], [2.688, 8.373, 5.012], [8.12, 9.617, 12.502], [7.721, 10.191, 6.075], [4.676, 7.538, 14.041], [3.812, 10.216, 6.322], [1.936, 1.716, 5.833], [5.498, 4.61, 10.347], [5.021, 10.157, 10.67], [5.612, 3.394, 6.426], [0.353, 2.418, 7.922], [10.269, 0.332, 6.428], [8.254, 7.881, 8.25], [9.895, 3.557, 9.852], [8.756, 3.938, 7.685], [3.432, 5.638, 8.132], [9.342, 2.672, 8.516], [1.852, 2.945, 9.872], [9.935, 7.819, 15.611], [4.225, 2.343, 10.156], [3.394, 7.331, 12.963], [6.603, 2.047, 10.174], [8.141, 3.787, 13.987], [1.578, 0.089, 14.406], [0.407, 1.832, 6.384], [3.043, 1.366, 8.102], [9.001, 9.326, 8.232], [4.945, 4.82, 6.003], [0.233, 7.231, 5.334], [4.564, 10.035, 15.404], [9.237, 6.753, 5.772], [3.201, 8.111, 9.653], [8.638, 3.799, 6.058], [2.546, 6.866, 8.757], [3.883, 5.871, 6.577], [1.753, 7.31, 5.86], [8.648, 5.235, 13.401], [6.114, 0.823, 11.191], [2.554, 0.244, 10.381], [9.83, 2.774, 5.557], [2.514, 5.866, 5.682], [5.71, 3.415, 8.03], [1.18, 4.601, 11.646], [0.922, 4.266, 10.085], [7.04, 8.724, 5.856], [5.731, 4.509, 12.957], [6.98, 9.49, 13.674], [8.46, 1.379, 8.038], [5.523, 3.159, 9.63], [0.267, 2.516, 12.89], [4.424, 7.41, 6.602], [7.846, 6.919, 11.247], [5.634, 8.903, 5.052], [5.335, 5.458, 11.738], [0.862, 4.057, 13.102], [9.16, 6.843, 7.395], [8.917, 5.226, 5.345], [2.836, 1.71, 9.649], [6.264, 6.805, 11.564], [3.354, 1.25, 6.534], [6.888, 8.104, 7.378], [8.51, 5.54, 11.796], [7.098, 3.296, 5.761], [4.581, 2.198, 6.022], [8.854, 0.055, 7.188], [1.385, 5.758, 9.436], [5.802, 1.46, 12.657], [1.863, 7.658, 7.479], [2.109, 7.042, 13.871], [3.848, 6.115, 11.983], [3.529, 9.428, 10.664], [8.114, 7.74, 5.11], [9.169, 1.53, 23.933], [9.526, 10.277, 19.837], [8.058, 1.555, 20.311], [6.36, 1.528, 23.984], [9.17, 5.032, 23.931], [0.103, 8.51, 20.079], [1.43, 3.279, 22.172], [3.926, 8.528, 23.934], [2.915, 6.81, 18.543], [2.079, 5.229, 16.584], [8.429, 6.665, 16.15], [10.464, 10.277, 23.56], [9.817, 5.198, 16.16], [9.551, 3.285, 19.862], [3.92, 1.535, 23.929], [5.329, 5.004, 20.135], [7.798, 1.529, 22.46], [1.955, 8.389, 16.487], [3.962, 6.778, 21.975], [5.365, 8.578, 20.112], [9.176, 8.53, 23.934], [2.14, 1.588, 16.538], [10.29, 5.167, 13.666], [3.918, 5.032, 23.935], [6.359, 5.028, 23.985], [3.955, 3.286, 21.974], [4.305, 6.782, 19.913], [5.214, 6.779, 23.56], [2.687, 10.182, 16.085], [2.549, 5.03, 22.459], [1.57, 1.558, 18.617], [9.515, 6.79, 19.837], [1.642, 5.09, 18.655], [6.68, 3.279, 22.171], [10.467, 6.779, 23.556], [8.168, 10.297, 18.36], [3.007, 10.212, 18.168], [8.241, 6.916, 18.242], [2.829, 1.517, 20.226], [9.206, 3.278, 21.977], [4.282, 3.274, 19.862], [6.844, 1.477, 18.676], [7.797, 5.029, 22.46], [4.245, 10.28, 19.838], [9.209, 10.278, 21.976], [1.111, 5.03, 23.982], [8.073, 8.509, 20.298], [1.608, 8.476, 18.641], [1.11, 1.528, 23.988], [6.367, 8.53, 23.986], [6.684, 10.278, 22.168], [5.21, 3.279, 23.558], [3.043, 3.37, 18.232], [5.723, 6.782, 18.401], [6.685, 6.78, 22.174], [5.217, 10.277, 23.558], [1.434, 10.28, 22.172], [3.96, 10.276, 21.977], [7.508, 10.469, 11.301], [9.21, 6.78, 21.974], [5.372, 1.493, 20.134], [2.553, 8.53, 22.46], [2.546, 1.53, 22.461], [5.671, 10.31, 18.27], [2.823, 4.949, 20.33], [1.436, 6.781, 22.166], [8.09, 5.006, 20.205], [10.46, 3.278, 23.56], [9.968, 1.859, 15.549], [7.802, 8.529, 22.461], [1.117, 8.528, 23.983], [2.821, 8.65, 20.315], [0.51, 3.294, 18.322], [0.108, 5.058, 20.086], [8.62, 3.399, 16.174], [0.057, 1.062, 14.036], [8.333, 3.061, 18.214], [0.518, 10.302, 18.328], [8.557, 8.166, 12.01], [4.589, 3.167, 15.264], [0.096, 1.54, 20.104], [8.043, 7.213, 9.68], [6.147, 2.878, 14.076], [6.789, 8.198, 16.309], [0.439, 6.789, 18.241], [2.857, 3.438, 16.001], [5.782, 8.77, 14.869], [9.35, 10.4, 13.204], [6.775, 5.026, 18.593], [1.002, 6.675, 15.542], [1.985, 3.844, 14.216], [3.294, 8.749, 12.136], [5.771, 3.23, 18.384], [7.254, 4.952, 16.592], [6.821, 8.594, 18.638], [7.916, 6.416, 14.21], [7.134, 2.156, 15.732]]}, "structure_after_r2SCAN": {"cell_angstrom": [10.5, 10.5, 29.0], "elements": "Si O Si O O O O O O Si O O Si O O O Si O O O Si O O O Si O O O O O Si O Si Si Si Si Si Si O O O O O Si Si O O O Si O O Si O Si Si O O Si O Si O O O O Si O O O O O Si O O Hf O O O O O O O O Hf Hf O Hf O O Hf O O O O O O O O O Hf Hf Hf Hf Hf Hf Hf O Hf O O O O O Hf Hf Hf Hf O O O Hf O O O Hf O O O Hf O O O O O Hf Hf O O O O Hf O Hf O O O O Zr Ta O O O O O O Zr O O Zr Ta O Zr Zr O O O O Zr O O", "tags": "0010100110000100011111110000010100001110001101101101011001100100011011102112212211121121212121122212121112211112112122112222112222121221121212211111111111111111111111111", "positions_angstrom": [[4.132, 8.754, 5.714], [2.688, 8.373, 5.012], [7.997, 9.568, 12.472], [7.721, 10.191, 6.075], [4.513, 7.429, 14.022], [3.812, 10.216, 6.322], [1.936, 1.716, 5.833], [5.449, 4.599, 10.324], [4.979, 10.141, 10.648], [5.612, 3.394, 6.426], [0.353, 2.418, 7.922], [10.269, 0.332, 6.428], [8.254, 7.881, 8.25], [9.884, 3.548, 9.848], [8.756, 3.938, 7.685], [3.432, 5.638, 8.132], [9.342, 2.672, 8.516], [1.85, 2.948, 9.87], [9.776, 7.835, 15.488], [4.215, 2.316, 10.158], [3.268, 7.283, 12.908], [6.586, 2.035, 10.151], [7.997, 3.75, 13.926], [1.444, 0.116, 14.308], [0.407, 1.832, 6.384], [3.043, 1.366, 8.102], [9.001, 9.326, 8.232], [4.945, 4.82, 6.003], [0.233, 7.231, 5.334], [4.415, 10.019, 15.296], [9.237, 6.753, 5.772], [3.196, 8.11, 9.635], [8.638, 3.799, 6.058], [2.546, 6.866, 8.757], [3.883, 5.871, 6.577], [1.753, 7.31, 5.86], [8.491, 5.19, 13.32], [6.075, 0.807, 11.154], [2.518, 0.238, 10.371], [9.83, 2.774, 5.557], [2.514, 5.866, 5.682], [5.71, 3.415, 8.03], [1.128, 4.606, 11.624], [0.91, 4.267, 10.062], [7.04, 8.724, 5.856], [5.61, 4.509, 12.93], [6.769, 9.403, 13.538], [8.46, 1.379, 8.038], [5.502, 3.146, 9.622], [0.053, 2.498, 12.759], [4.424, 7.41, 6.602], [7.738, 6.898, 11.215], [5.634, 8.903, 5.052], [5.233, 5.452, 11.702], [0.69, 4.009, 13.027], [9.16, 6.843, 7.395], [8.917, 5.226, 5.345], [2.82, 1.701, 9.648], [6.152, 6.808, 11.52], [3.354, 1.25, 6.534], [6.888, 8.104, 7.378], [8.354, 5.48, 11.715], [7.098, 3.296, 5.761], [4.581, 2.198, 6.022], [8.854, 0.055, 7.188], [1.376, 5.757, 9.416], [5.754, 1.444, 12.615], [1.863, 7.658, 7.479], [1.948, 6.995, 13.764], [3.732, 6.09, 11.902], [3.491, 9.42, 10.655], [8.114, 7.74, 5.11], [9.087, 1.563, 23.817], [9.414, 10.308, 19.716], [7.963, 1.586, 20.181], [6.278, 1.56, 23.867], [9.088, 5.065, 23.814], [0.008, 8.538, 19.966], [1.348, 3.312, 22.055], [3.844, 8.561, 23.818], [2.807, 6.84, 18.424], [1.953, 5.249, 16.473], [8.27, 6.686, 16.042], [10.382, 10.31, 23.443], [9.682, 5.23, 16.072], [9.452, 3.319, 19.756], [3.838, 1.568, 23.813], [5.238, 5.037, 20.033], [7.716, 1.562, 22.344], [1.806, 8.416, 16.369], [3.88, 6.811, 21.858], [5.275, 8.611, 20.002], [9.094, 8.563, 23.817], [1.998, 1.593, 16.45], [10.125, 5.123, 13.575], [3.836, 5.065, 23.818], [6.277, 5.061, 23.868], [3.873, 3.318, 21.858], [4.201, 6.815, 19.795], [5.132, 6.812, 23.444], [2.552, 10.198, 15.977], [2.467, 5.063, 22.342], [1.454, 1.583, 18.527], [9.415, 6.823, 19.722], [1.537, 5.121, 18.547], [6.598, 3.312, 22.054], [10.385, 6.812, 23.439], [8.057, 10.324, 18.241], [2.892, 10.222, 18.051], [8.126, 6.926, 18.135], [2.738, 1.543, 20.112], [9.124, 3.311, 21.86], [4.184, 3.305, 19.748], [6.728, 1.511, 18.54], [7.715, 5.062, 22.343], [4.148, 10.308, 19.719], [9.127, 10.31, 21.86], [1.029, 5.062, 23.865], [7.982, 8.539, 20.175], [1.502, 8.504, 18.539], [1.028, 1.561, 23.871], [6.285, 8.563, 23.869], [6.602, 10.311, 22.052], [5.128, 3.312, 23.441], [2.919, 3.391, 18.129], [5.603, 6.806, 18.289], [6.603, 6.813, 22.057], [5.135, 10.31, 23.442], [1.352, 10.312, 22.055], [3.878, 10.309, 21.861], [7.457, 10.431, 11.24], [9.128, 6.813, 21.857], [5.278, 1.521, 20.009], [2.471, 8.563, 22.344], [2.464, 1.562, 22.344], [5.556, 10.338, 18.148], [2.734, 4.983, 20.21], [1.354, 6.814, 22.05], [7.998, 5.043, 20.102], [10.378, 3.311, 23.444], [9.83, 1.863, 15.475], [7.72, 8.562, 22.345], [1.035, 8.56, 23.867], [2.732, 8.677, 20.198], [0.39, 3.32, 18.204], [0.016, 5.094, 19.975], [8.51, 3.422, 16.102], [-0.092, 1.068, 13.959], [8.213, 3.125, 18.128], [0.399, 10.33, 18.219], [8.477, 8.121, 11.994], [4.421, 3.101, 15.176], [-0.003, 1.571, 19.999], [7.983, 7.206, 9.66], [6.017, 2.86, 14.044], [6.64, 8.198, 16.223], [0.327, 6.818, 18.118], [2.702, 3.436, 15.926], [5.607, 8.718, 14.784], [9.166, 10.368, 13.241], [6.668, 5.057, 18.499], [0.852, 6.704, 15.466], [1.789, 3.745, 14.151], [3.225, 8.725, 12.114], [5.648, 3.269, 18.271], [7.115, 4.968, 16.485], [6.709, 8.622, 18.525], [7.764, 6.38, 14.114], [6.996, 2.175, 15.735]]}, "run_times": ["melt and quench of 2 cells with the learned potential PET-MAD, 64 runs (169 atoms): 3,575 to 5,745 s each on 4 vCPUs (AMD EPYC).", "r²SCAN relaxation, 128 runs (169 atoms): 101 to 1,097 s each on 16 vCPUs (AMD EPYC, Intel Xeon).", "HSE06 single point, 4 runs (169 atoms): 649 to 826 s each on 16 vCPUs (AMD EPYC, Intel Xeon)."]}